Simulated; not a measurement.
{"formula": "K4V2O5S2", "space_group": "C2/m", "property": "orbital make-up of the electronic states", "method": {"name": "r²SCAN, with Löwdin's projections of the states", "program": "our DFT code", "known_error": "In our tests on 61 crystals, our DFT code and VASP agreed within 0.05 eV on a centre and 1 point on a share nine times in ten, but another choice of orbitals often changes a share by 10 to 60% of itself, and typically moves a centre by 0.1 eV, or by 0.3 for an early metal's d and 0.7 for a metal's p."}, "notes": ["Our DFT code projects the states on free atoms' orbitals, made orthogonal by Löwdin's method, and our own script averages over energy, so counts and shares are approximate.", "A shell's centre is the mean energy of the middle 80% of its filled states, over all its element's atoms, and its marks are the means around their 10% and 90% points. Its count includes its share of the bonds, so a formally empty shell has one too.", "What a shell has below the lowest energy that is counted, as in the 2s bands of N, O and F, is left out, so its count can be short.", "Energies are from the valence-band top, and states are counted down to −12 eV, or −17 for K 3p. A shell may have gaps between its marks, so its centre is a mean and needn't be a level. Weight in a distant band can pull a mark far out, and the centre too.", "The shares of the highest filled and the lowest empty state are means over any states that are degenerate with them. Those within 0.3 eV can differ, since a flatter band nearby can outweigh that state.", "The rest of the states lies in shells that aren't named, such as most elements' outer s, or in no orbital, as between the atoms. Most metals' empty p shells aren't projected on, so their neighbours' counts and shares take in part of that weight.", "The remaining notes are on the crystal's structure and ground state.", "The gap in r²SCAN is typically 20 to 30% too narrow, by our tests."], "structure": {"cell": {"a": 12.017, "b": 6.153, "c": 7.562, "beta": 105.25}, "sites": [["K", "2a", 0, 0, 0], ["K", "2c", 0, 0, 0.5], ["K", "4i", 0.2951, 0, 0.3183], ["V", "4i", 0.3841, 0, 0.7928], ["O", "2b", 0, 0.5, 0], ["O", "8j", 0.1049, 0.278, 0.3273], ["S", "4i", 0.2157, 0, 0.8463]], "relaxed_in": "r²SCAN", "starting_structure": "a calculated one, made by putting other elements into a structure from the Materials Project or the Crystallography Open Database and relaxing it with the learned potential PET-OMat"}, "values": {"filled_shells": {"K 3p": {"electrons_per_atom": 6.0, "centre_eV": -12.72, "lower_mark_eV": -13.1, "upper_mark_eV": -12.2}, "V 3d": {"electrons_per_atom": 3.1, "centre_eV": -3.67, "lower_mark_eV": -5.0, "upper_mark_eV": -2.1}, "O 2p": {"electrons_per_atom": 4.8, "centre_eV": -3.12, "lower_mark_eV": -4.5, "upper_mark_eV": -1.7}, "S 3p": {"electrons_per_atom": 4.9, "centre_eV": -1.2, "lower_mark_eV": -2.4, "upper_mark_eV": -0.2}}, "shares_within_0.3_eV_of_the_valence_band_top_percent": {"S 3p": 80, "O 2p": 14, "V 3d": 3, "the rest": 3}, "shares_within_0.3_eV_of_the_conduction_band_bottom_percent": {"V 3d": 67, "S 3p": 15, "O 2p": 11, "the rest": 7}, "shares_of_the_highest_filled_state_percent": {"S 3p": 82, "O 2p": 14, "V 3d": 3, "the rest": 2}, "shares_of_the_lowest_empty_state_percent": {"V 3d": 67, "S 3p": 13, "O 2p": 8, "the rest": 12}}, "ground_state": {"method": "r²SCAN", "program": "our DFT code", "energy_above_hull_meV_per_atom": 10, "magnetic_order": "none"}, "notes_on_the_results": {"notes": ["The highest energy at which K 3p holds most of the states is −12.18 eV, and the next band begins 0.95 eV above that."]}, "run_times": {"this_property": ["Our DFT code, r²SCAN single point with density of states (13 atoms, 100 k-points, 800-point k-mesh for the density of states): 22 s on 16 vCPUs (Intel Xeon)."]}}